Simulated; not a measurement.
{"formula": "BiInRuO6", "space_group": "P-31c", "property": "magnetic ground state among collinear orders", "method": {"name": "r²SCAN", "program": "dft", "known_error": "On oxides and halides that come out as metals without a U in our tests, it told rightly whether a magnet has a net moment or is an antiferromagnet in 25 of 44, and gave moments to 32 of 38 that have no magnetic order. Its competing phases and elements may have used any of our builds. Put on one zero, their energies agreed within 0.13 meV per atom in nine of ten, but about one magnetic run in fifty ended in another state."}, "notes": ["The moments are spins alone, and a site's is that within a sphere whose radius is about 0.4 of its atom's shortest bond. That holds only a third to three quarters of a 4d or 5d ion's spin.", "The values with spin–orbit coupling rest on a further run, with no atom moved and the spins started along c. All the others leave it out.", "The polarisation is averaged over about 0.1 eV.", "Without a U, r²SCAN can turn an insulating oxide or halide with moments into a metal.", "The magnetic orders were compared without spin–orbit coupling, which is strong on Ru, and can change which is lowest.", "r²SCAN can give a metal moments that are too large, or that the real one lacks, and can choose the wrong order."], "caution": "Some of these results are doubtful; see the notes after them.", "structure": {"cell": {"a": 5.369, "c": 9.269}, "sites": [["Bi", "2b", 0, 0, 0], ["In", "2c", "1/3", "2/3", 0.25], ["Ru", "2d", "2/3", "1/3", 0.25], ["O", "12i", 0.0288, 0.3728, 0.6326]], "relaxed_in": "r²SCAN", "starting_structure": "a calculated one from the Alexandria database"}, "values": {"magnetic_order": "ferromagnetic", "kind_of_order_is_decided_in_this_method": true, "net_moment_μB_per_formula_unit": 2.08, "magnetisation_T": 0.21, "site_moments_μB": {"Bi": -0.04, "Ru": 1.32, "O": 0.05}, "spin_polarisation_at_fermi_level_percent": 74, "with_spin_orbit": {"sizes_of_spin_moments_μB": {"Ru": 1.32}, "net_spin_moment_μB_per_formula_unit": 2.12}, "without_it_on_the_same_k_points": {"sizes_of_spin_moments_μB": {"Ru": 1.32}, "net_spin_moment_μB_per_formula_unit": 2.12}, "list_of_orders": [{"order": "parallel spins", "energy_meV_per_magnetic_atom": 0}, {"order": "spins opposed in 2/3 of the Ru–Ru pairs at 5.37 Å and 2/3 at 5.58 Å", "energy_meV_per_magnetic_atom": 15.5}, {"order": "spins opposed in 2/3 of the Ru–Ru pairs at 5.37 Å and half at 5.58 Å", "energy_meV_per_magnetic_atom": 25}, {"order": "spins opposed in 2/3 of the Ru–Ru pairs at 5.37 Å and 1/3 at 5.58 Å", "energy_meV_per_magnetic_atom": 28}]}, "ground_state": {"method": "r²SCAN", "program": "dft", "energy_above_hull_meV_per_atom": 81}, "notes_on_the_results": {"notes": ["By their coarse meshes of k-points, the list's energies can be several meV off.", "This is the lowest state found from seven collinear starts. The list's distances and energies, per Ru, are from rougher runs with fewer k-points, on the structure relaxed from parallel spins. With the two compared states relaxed and with the full k-points, the best other state lies 15.4 meV per Ru higher. The list leaves out further states, from +41 up."]}}